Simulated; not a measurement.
{"formula": "Gd5Pt2In4", "space_group": "Pbam", "property": "magnetic ground state among collinear orders", "method": {"name": "r²SCAN", "program": "dft", "known_error": "On compounds whose moments are Gd's in our tests, it told rightly whether a magnet has a net moment or is an antiferromagnet in 74 of 88, and gave a net moment to 14 of the 68 antiferromagnets. Its competing phases and elements may have used any of our builds. Put on one zero, their energies agreed within 0.13 meV per atom in nine of ten, but about one magnetic run in fifty ended in another state."}, "notes": ["The moments are spins alone, and a site's is that within a sphere whose radius is about 0.4 of its atom's shortest bond.", "A label such as Gd1 counts that element's sites, in the structure's order.", "The values with spin–orbit coupling rest on a further run, with no atom moved and the spins started along c. All the others leave it out.", "The polarisation is averaged over about 0.1 eV.", "r²SCAN can choose the wrong magnetic order in a metal."], "caution": "Some of these results are doubtful; see the notes after them.", "structure": {"cell": {"a": 8.1, "b": 18.402, "c": 3.671}, "sites": [["Gd", "2a", 0, 0, 0], ["Gd", "4g", 0.1224, 0.4174, 0], ["Gd", "4g", 0.2472, 0.2225, 0], ["Pt", "4h", 0.0261, 0.3047, 0.5], ["In", "4h", 0.0675, 0.8505, 0.5], ["In", "4h", 0.2086, 0.57, 0.5]], "relaxed_in": "r²SCAN", "starting_structure": "a calculated one from the Open Quantum Materials Database"}, "values": {"magnetic_order": "ferrimagnetic", "kind_of_order_is_decided_in_this_method": false, "net_moment_μB_per_formula_unit": 8.05, "magnetisation_T": 0.34, "site_moments_μB": {"Gd1": 7.38, "Gd2": 7.15, "Gd3": -7.07}, "spin_polarisation_at_fermi_level_percent": 20, "with_spin_orbit": {"sizes_of_spin_moments_μB": {"Gd": {"from": 7.05, "to": 7.35}}, "net_spin_moment_μB_per_formula_unit": 7.98}, "without_it_on_the_same_k_points": {"sizes_of_spin_moments_μB": {"Gd": {"from": 7.07, "to": 7.38}}, "net_spin_moment_μB_per_formula_unit": 8.03}, "list_of_orders": [{"order": "spins opposed in none of the Gd1–Gd2 pairs at 3.38 Å, all of the Gd1–Gd1 pairs at 3.71 Å, all of the Gd2–Gd3 pairs at 3.71 Å and none at 3.96 Å", "energy_meV_per_magnetic_atom": -8.0}, {"order": "the ground state's order (spins opposed in none of the Gd1–Gd2 pairs at 3.38 Å, none of the Gd1–Gd1 pairs at 3.71 Å, all of the Gd2–Gd3 pairs at 3.71 Å and all at 3.96 Å)", "energy_meV_per_magnetic_atom": -6.0}, {"order": "spins opposed in none of the Gd1–Gd2 pairs at 3.38 Å, all of the Gd1–Gd1 pairs at 3.71 Å, none of the Gd2–Gd3 pairs at 3.71 Å and none at 3.96 Å", "energy_meV_per_magnetic_atom": -4.4}, {"order": "parallel spins", "energy_meV_per_magnetic_atom": 0}, {"order": "spins opposed in all of the Gd1–Gd2 pairs at 3.38 Å, none of the Gd1–Gd1 pairs at 3.71 Å, none of the Gd2–Gd3 pairs at 3.71 Å and all at 3.96 Å", "energy_meV_per_magnetic_atom": 17.0}]}, "ground_state": {"method": "r²SCAN", "program": "dft", "energy_above_hull_meV_per_atom": 0}, "notes_on_the_results": {"notes": ["By their coarse meshes of k-points, the list's energies can be several meV off.", "The magnetic order is undecided, since the lowest states are too close to rank with confidence. One of them has opposed spins and no net moment, and the values are for another. Spins are parallel out to 3.67 Å, and opposed in all of the Gd2–Gd3 pairs at 3.73 Å and in all at 3.98 Å.", "No state is clearly lower than this one, of those found from 80 collinear starts. The list's distances and energies, per Gd, are from rougher runs with fewer k-points, on the structure relaxed from parallel spins. With the two compared states relaxed and with the full k-points, this state lies 5.6 meV per Gd below parallel spins. The list leaves out further states, from −4.0 up."]}}